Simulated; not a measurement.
{"formula": "CaWO4", "space_group": "I4_1/a", "property": "the optical frequencies, with the atoms that move in each", "method": {"name": "lattice dynamics at Γ, starting from the crystal as relaxed in r²SCAN", "program": "our DFT code", "run_in": "r²SCAN", "as_run": ["Our DFT code calculated the vibrations at Γ by perturbation theory in r²SCAN, for the relaxed crystal."], "in_general": "The harmonic frequencies at the zone centre of the primitive cell are calculated in the ground state's own method and magnetic order, for a metal or an insulator. They leave out the longitudinal shift, anharmonicity and the rest of the zone, so they can't show that a crystal is stable. Against 15 or more crystals' measurements, r²SCAN's and HSE06's highest frequency was typically 2 or 3% off, more if soft. Our DFT code gives the force constants, or VASP the forces on displaced atoms, from which our own scripts take them. The scripts impose the crystal's symmetry and the acoustic sum rule, and find the modes."}, "notes": ["Our DFT code calculated the vibrations at Γ by perturbation theory in r²SCAN, for the relaxed crystal."], "values": {"lowest_optical_vibration_at_Γ_in_cm⁻¹": 85, "highest_vibration_at_Γ_without_the_longitudinal_shift_in_cm⁻¹": 925}, "structure": {"origin_choice": 2, "cell": {"a": 5.241, "c": 11.345}, "sites": [["Ca", "4a", 0, 0.25, 0.125], ["W", "4b", 0, 0.25, 0.625], ["O", "16f", 0.1539, 0.0086, 0.7109]], "relaxed_in": "r²SCAN", "starting_structure": "a measured one from the Crystallography Open Database"}, "notes_on_the_results": {"notes": ["Optical vibrations at Γ in cm⁻¹, each with the element that has the largest share of its kinetic energy: 85 (84% W), 119 (×2, 81% W), 145 (×2, 95% O), 176 (62% Ca), 195 (×2, 94% Ca), 201 (×2, 83% Ca), 216 (100% O), 223 (95% Ca), 240 (75% O), 270 (100% O), 278 (×2, 93% O), 307 (×2, 90% O), 333 (96% O), 333 (100% O), 403 (97% O), 406 (×2, 96% O), 436 (97% O), 442 (100% O), 784 (90% O), 793 (×2, 87% O), 799 (×2, 89% O), 840 (87% O), 920 (100% O), 925 (100% O). In a polar crystal these are the transverse frequencies.", "Each element's frequency in cm⁻¹, if one of its atoms moved in every primitive cell, all in step, with the other atoms held, as a root mean square over sites and directions: Ca 201, W 298 and O 529. The root mean square of all the frequencies at Γ, with the three acoustic ones as zero, is 456 cm⁻¹."]}, "run_times": {"this_calculation": ["Our DFT code, r²SCAN DFPT Γ-point phonons with their ground state (12 atoms, 75 k-points): 65 s on 16 vCPUs (Intel Xeon)."]}}